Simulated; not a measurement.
{"formula": "GdTi2O5", "space_group": "Pbam", "property": "magnetic ground state among collinear orders", "method": {"name": "r²SCAN+U (U = 1.4 eV on Ti)", "program": "dft", "known_error": "On oxides and halides with a U in our tests, it told rightly whether a magnet has a net moment or is an antiferromagnet in 158 of 184, missed measured ordered moments by 0.3 μB on average, and gave an order to 10 of 11 that really have none. Its competing phases and elements may have used one too. Put on one zero, their energies agreed within 0.13 meV per atom in nine of ten, but about one magnetic run in fifty ended in another state."}, "notes": ["The moments are spins alone, and a site's is that within a sphere whose radius is about 0.4 of its atom's shortest bond.", "A label such as Ti1 counts that element's sites, in the structure's order.", "In our tests on oxides, the gap in r²SCAN with a U missed measured ones by 0.5 eV on average, and was about as often too wide as too narrow."], "caution": "Some of these results are doubtful; see the notes after them.", "structure": {"cell": {"a": 7.611, "b": 8.592, "c": 5.857}, "sites": [["Gd", "4g", 0.1439, 0.331, 0], ["Ti", "4e", 0, 0, 0.2474], ["Ti", "4h", 0.1161, 0.6456, 0.5], ["O", "4f", 0, 0.5, 0.2822], ["O", "4g", 0.1732, 0.0593, 0], ["O", "4h", 0.1633, 0.087, 0.5], ["O", "8i", 0.1088, 0.7905, 0.2501]], "relaxed_in": "r²SCAN+U (U = 1.4 eV on Ti)", "starting_structure": "a guess, made by putting other elements into another crystal's structure, and relaxing or resizing it with learned potentials"}, "values": {"magnetic_order": "antiferromagnetic", "kind_of_order_is_decided_in_this_method": false, "net_moment_μB_per_formula_unit": 0.0, "site_moments_μB": {"Gd": [6.88, -6.88], "Ti1": [0.59, -0.59]}, "list_of_orders": [{"order": "spins opposed in none of the Ti1–Ti1 pairs at 2.88 Å, all at 3.01 Å, none at 5.72 Å and none of the Gd–Gd pairs at 4.01 Å", "energy_meV_per_magnetic_atom": -22}, {"order": "spins opposed in none of the Ti1–Ti1 pairs at 2.88 Å, all at 3.01 Å, half at 5.72 Å and half of the Gd–Gd pairs at 4.01 Å", "energy_meV_per_magnetic_atom": -21}, {"order": "spins opposed in all of the Ti1–Ti1 pairs at 2.88 Å, all at 3.01 Å, none at 5.72 Å and none of the Gd–Gd pairs at 4.01 Å", "energy_meV_per_magnetic_atom": -21}, {"order": "the ground state's order (spins opposed in all of the Ti1–Ti1 pairs at 2.88 Å, all at 3.01 Å, all at 5.72 Å and none of the Gd–Gd pairs at 4.01 Å)", "energy_meV_per_magnetic_atom": -21}, {"order": "parallel spins", "energy_meV_per_magnetic_atom": 0}]}, "ground_state": {"method": "r²SCAN+U", "program": "dft", "energy_above_hull_meV_per_atom": 0}, "notes_on_the_results": {"notes": ["By their coarse meshes of k-points, the list's energies can be several meV off.", "The magnetic order is undecided, since the lowest states are too close to rank with confidence. One of them has a net moment of 3.5 μB per formula unit, and the values are for another. Ti spins are opposed in all of the Ti1–Ti1 pairs at 2.90 Å and in all at 2.96 Å. Gd spins are opposed in all of the Gd–Gd pairs at 3.64 Å and in none at 4.05 Å.", "This is the lowest state found from 45 collinear starts. The list's distances and energies, per magnetic atom, are from rougher runs with fewer k-points, on the structure relaxed from parallel spins. With the two compared states relaxed and with the full k-points, this state lies 33 meV per magnetic atom below parallel spins. The order that is lowest in the list has no final run to set against this one, so the pattern of the opposed spins is in doubt. The list leaves out further states, from −21 up. The atoms that count as magnetic here are all of the Gd and half of the Ti.", "The electrons with a U may settle in several states, and this is the lowest that a search found in this cell."]}}